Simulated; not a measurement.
{"formula": "CaY2Te4", "space_group": "P2/m", "property": "refractive index and optical absorption", "method": {"name": "r²SCAN+rVV10 by independent particles, moved to HSE06's gap, without excitons, local fields, phonons or spin–orbit coupling", "program": "dft", "known_error": "In our tests on 54 crystals with direct gaps over 1.2 eV, it missed the refractive index measured below the gap by 3% on average, while Abbe numbers were about a quarter too high, and absorption near the edge was often only half the measured."}, "notes": ["If p, d or f levels of Te form a band edge, spin–orbit coupling mixes them, which can brighten a weak or forbidden transition, though not one that parity forbids, and can shrink the spread between polarisations.", "The onsets share the error of HSE06's gap. In our tests on 150 semiconductors to which it gave 1 to 4 eV, HSE06 missed the measured gap by 0.3 eV on average, and was up to about 1 eV too narrow in ionic ones.", "The remaining notes are on the crystal's structure and ground state.", "Without spin–orbit coupling, a narrow gap in r²SCAN+rVV10 of a compound of Sb, Te, Hg or Tl can be too wide as well as too narrow.", "With spin–orbit coupling a gap in r²SCAN+rVV10 is usually too narrow, so it needn't be nearer the real one than the gap without."], "caution": "Some of these results are doubtful; see the notes after them.", "values": {"refractive_index_at_long_wavelengths": 2.72, "electronic_permittivity": 7.38, "refractive_index_at_589_nm": 3.16, "refractive_index_at_589_nm_by_polarisation": {"at 30° from c": 2.97, "along b": 3.19, "at 12° from a": 3.32}, "birefringence_at_long_wavelengths": 0.151, "birefringence_at_589_nm": 0.349, "abbe_number": null, "onset_of_direct_absorption_at_1_per_μm_eV": 2.46, "onset_above_band_gap_eV": 1.24, "onset_of_direct_absorption_at_10_per_μm_eV": 2.61, "direct_absorption_at_589_nm_per_μm": 0.087, "efficiency_of_an_ideal_solar_cell_0.5_μm_thick_by_direct_absorption_percent": 6.7}, "structure": {"cell": {"a": 7.498, "b": 4.386, "c": 7.654, "beta": 108.14}, "sites": [["Ca", "1a", 0, 0, 0], ["Y", "1f", 0, 0.5, 0.5], ["Y", "1g", 0.5, 0, 0.5], ["Te", "2m", 0.2474, 0, 0.7409], ["Te", "2n", 0.2597, 0.5, 0.2526]], "relaxed_in": "r²SCAN+rVV10", "starting_structure": "a calculated one from the Materials Project"}, "ground_state": {"method": "r²SCAN+rVV10", "program": "dft", "energy_above_hull_meV_per_atom": 13, "magnetic_order": "none"}, "notes_on_the_results": {"notes": ["Every transition is moved up by 0.34 eV, which makes the least direct gap 1.22 eV, as in HSE06. That is also its band gap.", "The transition across r²SCAN+rVV10's least direct gap, at Γ, is weak: its Kane energy 2|p|²/m is 0.02 eV, as a mean over polarisations. That is summed over the 2 transitions within about 0.03 eV of the lowest. The first transition at that point whose mean Kane energy is 1 eV or more lies 1.33 eV higher.", "Direct absorption that is under 1 per μm, but can still matter in a thick piece, begins at the least direct gap of 1.22 eV.", "Some polarisation reaches 1 per μm at 2.45 eV, and at 2.56 eV all of them do, a spread of 0.11 eV. The first polarisation lies at 27° from a and the last at 43° from c, 89° apart.", "Up to 8 eV, the mean ε₂, smoothed, has peaks of 12 at 3.1 eV and 10 at 5.5 eV.", "Light of 589 nm lies above the direct gap, so the index there is the real part of a complex one, which we haven't tested and which can change fast with the wavelength. The mean index rises by 0.8515 from 656 to 486 nm, for an Abbe number of 2.5, which doesn't count, since the crystal absorbs at or near those wavelengths.", "Sunlight (AM1.5G) offers 39.0 mA/cm² above the band gap of 1.22 eV, of which a film 500 nm thick on a mirror, with no reflection at its front, absorbs 8.3. With only the radiative loss of a perfect absorber with that gap, a film's efficiency would be 6.7%.", "Spin–orbit coupling, which is left out, narrows the least direct gap by 0.31 eV, and may move the onsets by as much. The absorption at 589 nm could then be much stronger. A solar cell's efficiency could be far from this one."]}, "run_times": {"this_property": ["HSE06 single point with band energies (7 atoms, 54 k-points, bands at 3 k-points): 20 s on 16 vCPUs (AMD EPYC).", "r²SCAN+rVV10 single point with independent-particle optics, 2 runs (7 atoms, 128 k-points): 31 s (1 k-point for the optics, 28 empty bands) and 16 min (57 empty bands) on 4 vCPUs (AMD EPYC).", "Together these used 71 vCPU-minutes."]}}